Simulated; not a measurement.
{"formula": "CoTe", "space_group": "P6_3/mmc", "property": "Bader charges", "method": {"name": "r²SCAN, with Bader's analysis of the density", "program": "our DFT code", "known_error": "In our tests on over 100 crystals, our DFT code's and VASP's mean charges of an element differed by 0.01 e in the median, and by about 0.3 e at most, in perchlorates, where our DFT code's match a calculation with all the electrons."}, "notes": ["A Bader charge is not an oxidation state: in a salt it's usually smaller, and in an alloy it also counts how the atoms share the space.", "Our own script averages the atoms' charges, and gives any maximum of the density on a bond between two like atoms of a non-metal or metalloid to those atoms.", "Electrons between the atoms, as in an electride, count as an atom's unless the density has a maximum there.", "The values leave out spin–orbit coupling.", "The remaining notes are on the crystal's structure and ground state.", "A non-collinear magnetic order, of which none was calculated, may be lower.", "r²SCAN can give a metal moments that are too large, or that the real one lacks, and can choose the wrong order.", "r²SCAN puts the magnetic metals Cr, Fe and Co too low in energy beside many of their compounds, so this crystal's energy above the hull may be too high."], "caution": "The crystal's structure or ground state is in some doubt; see the notes after the results.", "values": {"mean_charges_e": {"Co": 0.28, "Te": -0.28}, "mean_basin_volumes_Å3": {"Co": 12.2, "Te": 25.1}}, "structure": {"cell": {"a": 4.019, "c": 5.336}, "sites": [["Co", "2a", 0, 0, 0], ["Te", "2c", "1/3", "2/3", 0.25]], "relaxed_in": "r²SCAN", "starting_structure": "a calculated one from the Materials Project"}, "ground_state": {"method": "r²SCAN", "program": "our DFT code", "energy_above_hull_meV_per_atom": 86, "magnetic_order": "antiferromagnetic"}, "notes_on_the_results": {"notes": ["The remaining notes are on the crystal's structure and ground state.", "In its magnetic order, a distortion strains the crystal by up to 1.2% and shifts atoms by up to 0.04 Å, which is averaged out in the structure that is given."]}, "run_times": {"this_property": ["Our DFT code, r²SCAN single point with Bader charges (8 atoms, 1,664 k-points, spin-polarised): 56 s on 16 vCPUs (AMD EPYC)."]}}